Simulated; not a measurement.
{"material": "amorphous SiO₂/largely crystalline HfO₂ with an oxide layer of 75% Ti and 25% V", "family": "dipole layers between amorphous silica and largely crystalline hafnia", "design": {"dopant": "V", "codopant": "Ti", "share": 75}, "added_cations_1e14_per_cm2": {"Ti": 5.44, "V": 1.81}, "method": "Learned potentials made this structure. NEP89 quenched the two films, and PET-MAD relaxed them, and then, with every mass set to 25 u, melted the middle of the stack at 5000 K, held it at 3200 K for 4.5 ps, cooled it to 1400 K in 9 ps and then to 100 K, and relaxed it. r²SCAN at 500 eV (PAW, Γ point, dipole correction) then relaxed it for up to 12 steps, towards 0.12 eV/Å. Atoms tagged 0 stayed where the potentials put them, and those tagged 2 moved as one body. The undoped stacks' and crystalline oxides' values were calculated beforehand in the DFT code, with the same PAW files. A threshold shift is the vacuum step of a blank, which is the same stack with a layer of HfO₂, less this stack's.", "check_against_measurements": "This method missed its check: for six elements, differences between mean shifts were 0.32 V off, where 0.25 was allowed and predicting no change gives 0.44. That supports a large change's direction, and not its size. The other quantities are unchecked. Measured with Ti alone, in other stacks: about +0.25 V for 1 nm of its oxide (Maeng et al., Applied Physics Letters 96, 082905, 2010). No measured shift was compared for V.", "limits": "There is no silicon channel, gate metal or fixed charge, and the layer was put at the interface by hand. The potentials have no explicit long-range electrostatics. PET-MAD's energies favour large dipoles more than r²SCAN's do, so it probably exaggerates differences between layers. The slab's free faces can set its gap. The melt's height is fixed by an assumed volume for each oxide, which the added thickness mostly repeats.", "note": "This is one small glass. Its step scatters from glass to glass by 0.6 to 1.2 V, depending on the layer, so only the mean of many is a prediction. A state's shares are as the DFT code divides it among the atoms, and another division would give other shares.", "zero_of_the_shifts": "The blank only adds HfO₂ to HfO₂, which should shift nothing, yet its vacuum step lies 0.26 ± 0.05 V from that of the stack with no layer, for an unknown cause. So the zero of these shifts is unsure by about that much, and those from the blank were mostly more negative than the measured ones. This layer's mean shift is negative from the blank and positive from the stack with no layer, so the calculation doesn't show which way it moves a threshold.", "threshold_shift_of_all_cells_V": {"mean": -0.18, "standard_error": 0.066, "cells": 126, "mean_from_the_stack_with_no_layer": 0.095}, "r2SCAN": {"vacuum_step_hafnia_less_silica_eV": -1.308, "slab_gap_eV": 2.402, "highest_filled_state_shares": {"O": 0.93, "Si": 0.01, "Hf": 0.02, "V": 0.0, "Ti": 0.03}, "lowest_empty_state_shares": {"O": 0.26, "Si": 0.0, "Hf": 0.03, "V": 0.64, "Ti": 0.07}, "threshold_shift_V": -0.03, "largest_force_left_eV_per_angstrom": 0.118, "dopants": {"Ti": {"effective_coordination_number": 4.4, "oxygen_bond_angstrom": 1.88, "share_of_its_oxygens_on_Si": 0.26, "share_of_its_oxygens_on_Hf": 0.61}, "V": {"effective_coordination_number": 3.91, "oxygen_bond_angstrom": 1.702, "share_of_its_oxygens_on_Si": 0.38, "share_of_its_oxygens_on_Hf": 0.38}}, "Si_O_Si_bridges": 42, "oxygens_on_one_Si": 12, "O_O_bonds": 0}, "structure_from_the_learned_potentials": {"cell_angstrom": [10.5, 10.5, 30.0], "elements": "O Si O O O O Si O O O Si O O O Si O O Si O Si O Si O O O Si O Si Si O Si Si O O O O Si O O O O O Si O O O O O Si Si Si Si O O O O O O O O Si O O Si Si Si O O Si O Si O Hf O O O Hf Hf Hf O O O Hf Hf O O O Hf Hf O O Hf O O O O Hf O O Hf Hf Hf O O O O O O Hf O Hf O O O O O Hf O Hf Hf O Hf O Hf O O O O O O Hf O Hf O O O O O Hf Hf O O O O O O V O Ti O O O Ti O Ti O O O O Ti O O O V O Ti O O Ti", "tags": "1010111101100101101110101000101111011100001000010010101001000001011011002222222111221221121211111221122211222111212121212121212122112212121112111111111111111111111111111", "positions_angstrom": [[8.718, 1.378, 15.885], [9.276, 6.598, 9.141], [0.755, 10.49, 10.187], [2.996, 5.014, 5.424], [6.497, 6.88, 12.067], [4.791, 1.033, 13.408], [0.914, 4.292, 14.689], [8.352, 0.397, 11.109], [1.563, 6.036, 7.155], [8.733, 6.357, 10.648], [9.224, 3.771, 12.759], [9.256, 2.443, 7.709], [2.486, 1.594, 9.149], [6.599, 8.062, 19.912], [8.118, 1.306, 7.598], [6.005, 9.815, 14.942], [3.946, 5.95, 12.419], [5.619, 5.34, 8.695], [3.217, 0.133, 11.425], [2.101, 0.908, 10.528], [8.829, 2.468, 13.645], [3.418, 9.474, 7.678], [4.114, 3.352, 12.327], [8.483, 7.932, 8.623], [6.143, 3.085, 14.078], [4.455, 5.193, 6.127], [5.246, 6.572, 5.765], [1.819, 4.564, 6.492], [4.541, 10.376, 14.513], [4.248, 5.209, 7.785], [5.357, 2.429, 12.834], [0.893, 3.539, 10.644], [2.328, 4.568, 13.915], [9.89, 3.555, 11.279], [0.328, 7.123, 9.088], [5.823, 10.248, 10.648], [9.733, 8.395, 13.493], [1.951, 4.645, 11.235], [0.644, 3.569, 8.996], [4.739, 2.2, 7.841], [10.146, 8.079, 6.713], [4.772, 8.794, 7.102], [4.326, 9.647, 10.707], [6.522, 4.073, 8.176], [7.016, 1.912, 6.564], [3.622, 9.763, 9.281], [6.17, 6.789, 8.223], [6.328, 2.131, 11.508], [5.922, 2.996, 7.085], [5.887, 7.631, 6.85], [6.91, 0.946, 10.556], [8.675, 8.676, 7.197], [7.938, 4.734, 12.524], [8.685, 10.321, 7.246], [1.547, 2.203, 11.301], [0.257, 4.085, 6.388], [2.465, 3.141, 7.013], [4.426, 8.083, 11.071], [2.119, 8.528, 7.531], [7.323, 1.287, 9.012], [10.026, 3.853, 7.842], [3.101, 0.407, 6.945], [5.366, 3.873, 5.825], [5.03, 6.623, 11.446], [0.922, 7.451, 7.594], [8.002, 6.296, 12.113], [7.388, 7.31, 16.279], [9.201, 5.213, 8.242], [3.063, 4.59, 12.471], [5.266, 5.517, 10.246], [3.167, 1.871, 7.693], [7.318, 8.254, 6.36], [9.684, 2.342, 23.046], [8.329, 9.345, 24.507], [3.078, 5.841, 24.517], [8.329, 5.841, 24.508], [9.697, 5.84, 23.04], [7.027, 4.089, 24.146], [9.697, 9.343, 23.038], [7.583, 5.635, 18.997], [1.475, 8.709, 16.966], [9.137, 9.409, 20.911], [1.782, 7.591, 24.147], [7.034, 7.592, 24.138], [1.38, 4.4, 19.843], [8.27, 0.605, 22.556], [5.879, 2.344, 24.575], [0.452, 2.29, 19.136], [8.468, 7.558, 20.304], [3.021, 4.084, 22.566], [0.835, 2.667, 15.016], [1.774, 0.593, 24.154], [9.383, 5.856, 20.972], [4.204, 9.256, 20.924], [1.715, 6.82, 18.868], [5.534, 5.169, 16.678], [2.073, 1.6, 16.317], [0.626, 2.342, 24.576], [5.55, 4.089, 22.762], [5.567, 1.964, 19.041], [3.126, 3.936, 20.508], [4.444, 5.842, 23.044], [0.301, 4.089, 22.763], [5.889, 5.847, 24.566], [9.571, 0.732, 18.951], [4.189, 0.462, 18.858], [3.033, 7.594, 22.562], [5.548, 0.596, 22.762], [4.432, 2.343, 23.053], [4.382, 2.277, 20.905], [2.905, 0.363, 20.376], [2.934, 5.472, 17.26], [5.89, 9.34, 24.568], [3.239, 7.635, 15.651], [5.559, 7.593, 22.75], [9.694, 3.947, 18.642], [7.027, 0.594, 24.145], [9.586, 2.438, 20.895], [4.444, 9.343, 23.046], [10.467, 9.475, 18.145], [3.07, 2.344, 24.535], [2.884, 7.645, 20.38], [8.271, 4.083, 22.558], [8.487, 4.195, 20.218], [0.637, 5.845, 24.57], [1.5, 3.184, 17.62], [3.078, 9.345, 24.518], [4.276, 3.652, 18.757], [0.3, 0.596, 22.763], [3.019, 0.605, 22.567], [0.845, 5.1, 17.991], [8.974, 9.488, 16.889], [1.776, 4.089, 24.153], [8.321, 2.344, 24.525], [3.844, 5.827, 20.861], [0.311, 7.592, 22.753], [1.667, 9.311, 20.107], [8.284, 7.594, 22.553], [7.349, 2.805, 15.604], [8.315, 0.771, 20.483], [3.569, 0.334, 15.774], [0.636, 9.339, 24.569], [6.535, 0.261, 19.808], [4.011, 8.03, 18.668], [8.114, 4.511, 16.222], [1.859, 2.052, 20.509], [9.989, 10.37, 11.386], [9.686, 7.769, 18.804], [9.833, 0.946, 14.572], [9.0, 9.668, 14.217], [0.046, 0.675, 12.683], [0.655, 5.2, 16.002], [7.351, 9.138, 16.13], [0.702, 8.141, 14.125], [2.826, 7.477, 17.356], [10.281, 4.646, 13.604], [0.921, 0.184, 15.283], [6.235, 2.372, 17.207], [6.245, 9.42, 17.531], [7.244, 5.757, 17.15], [3.436, 9.37, 13.814], [9.98, 8.738, 11.874], [7.162, 2.683, 20.07], [4.142, 4.274, 17.094], [3.643, 3.085, 16.048], [5.522, 9.251, 19.148], [8.769, 7.114, 13.296], [1.384, 0.73, 18.043], [2.089, 8.98, 14.995]]}, "structure_after_r2SCAN": {"cell_angstrom": [10.5, 10.5, 30.0], "elements": "O Si O O O O Si O O O Si O O O Si O O Si O Si O Si O O O Si O Si Si O Si Si O O O O Si O O O O O Si O O O O O Si Si Si Si O O O O O O O O Si O O Si Si Si O O Si O Si O Hf O O O Hf Hf Hf O O O Hf Hf O O O Hf Hf O O Hf O O O O Hf O O Hf Hf Hf O O O O O O Hf O Hf O O O O O Hf O Hf Hf O Hf O Hf O O O O O O Hf O Hf O O O O O Hf Hf O O O O O O V O Ti O O O Ti O Ti O O O O Ti O O O V O Ti O O Ti", "tags": "1010111101100101101110101000101111011100001000010010101001000001011011002222222111221221121211111221122211222111212121212121212122112212121112111111111111111111111111111", "positions_angstrom": [[8.826, 1.088, 15.808], [9.276, 6.598, 9.141], [0.796, 10.404, 10.132], [2.996, 5.014, 5.424], [6.522, 6.787, 12.121], [4.869, 0.9, 13.377], [0.995, 4.037, 14.608], [8.367, 0.207, 11.018], [1.563, 6.036, 7.155], [8.715, 6.315, 10.629], [9.244, 3.637, 12.723], [9.256, 2.443, 7.709], [2.486, 1.594, 9.149], [6.794, 7.692, 19.622], [8.118, 1.306, 7.598], [6.241, 9.636, 14.761], [3.971, 5.837, 12.408], [5.619, 5.34, 8.695], [3.219, 0.065, 11.429], [2.123, 0.842, 10.505], [8.862, 2.333, 13.626], [3.418, 9.474, 7.678], [4.172, 3.218, 12.239], [8.483, 7.932, 8.623], [6.192, 2.985, 14.018], [4.455, 5.193, 6.127], [5.246, 6.572, 5.765], [1.819, 4.564, 6.492], [4.753, 10.139, 14.392], [4.248, 5.209, 7.785], [5.407, 2.307, 12.793], [0.898, 3.458, 10.632], [2.415, 4.336, 13.873], [9.88, 3.429, 11.234], [0.328, 7.123, 9.088], [5.827, 10.172, 10.61], [9.889, 8.216, 13.427], [1.981, 4.541, 11.217], [0.644, 3.569, 8.996], [4.739, 2.2, 7.841], [10.146, 8.079, 6.713], [4.772, 8.794, 7.102], [4.33, 9.575, 10.706], [6.522, 4.073, 8.176], [7.016, 1.912, 6.564], [3.622, 9.763, 9.281], [6.17, 6.789, 8.223], [6.408, 2.023, 11.499], [5.922, 2.996, 7.085], [5.887, 7.631, 6.85], [6.939, 0.845, 10.527], [8.675, 8.676, 7.197], [7.98, 4.629, 12.51], [8.685, 10.321, 7.246], [1.533, 2.112, 11.296], [0.257, 4.085, 6.388], [2.465, 3.141, 7.013], [4.456, 8.002, 11.033], [2.119, 8.528, 7.531], [7.323, 1.287, 9.012], [10.026, 3.853, 7.842], [3.101, 0.407, 6.945], [5.366, 3.873, 5.825], [5.058, 6.557, 11.468], [0.922, 7.451, 7.594], [8.03, 6.196, 12.109], [7.61, 7.042, 16.073], [9.201, 5.213, 8.242], [3.12, 4.452, 12.422], [5.302, 5.478, 10.249], [3.167, 1.871, 7.693], [7.318, 8.254, 6.36], [9.845, 1.93, 22.794], [8.49, 8.934, 24.255], [3.24, 5.43, 24.264], [8.49, 5.43, 24.256], [9.858, 5.429, 22.787], [7.189, 3.678, 23.894], [9.858, 8.931, 22.786], [7.735, 5.293, 18.817], [1.71, 8.396, 16.81], [9.343, 8.988, 20.611], [1.943, 7.18, 23.894], [7.195, 7.181, 23.886], [1.538, 4.028, 19.666], [8.432, 0.194, 22.304], [6.04, 1.932, 24.322], [0.636, 1.95, 18.986], [8.643, 7.126, 20.041], [3.182, 3.672, 22.313], [0.909, 2.4, 14.91], [1.936, 0.182, 23.902], [9.564, 5.443, 20.736], [4.362, 8.885, 20.659], [1.947, 6.448, 18.67], [5.706, 4.865, 16.489], [2.241, 1.282, 16.213], [0.788, 1.93, 24.324], [5.711, 3.678, 22.51], [5.738, 1.588, 18.834], [3.296, 3.543, 20.276], [4.606, 5.43, 22.792], [0.462, 3.678, 22.511], [6.05, 5.435, 24.314], [9.829, 0.346, 18.757], [4.394, 0.075, 18.597], [3.194, 7.182, 22.31], [5.71, 0.184, 22.51], [4.594, 1.932, 22.801], [4.555, 1.875, 20.648], [3.051, -0.016, 20.064], [3.099, 5.089, 17.026], [6.051, 8.929, 24.316], [3.402, 7.307, 15.401], [5.721, 7.182, 22.498], [9.833, 3.574, 18.467], [7.189, 0.183, 23.893], [9.744, 2.051, 20.67], [4.605, 8.932, 22.794], [10.741, 9.031, 18.105], [3.232, 1.933, 24.282], [3.125, 7.247, 20.145], [8.433, 3.671, 22.305], [8.609, 3.809, 20.011], [0.799, 5.434, 24.318], [1.609, 2.858, 17.439], [3.239, 8.933, 24.266], [4.441, 3.292, 18.531], [0.462, 0.185, 22.511], [3.181, 0.194, 22.315], [0.926, 4.804, 17.88], [9.223, 9.111, 16.831], [1.937, 3.677, 23.9], [8.482, 1.932, 24.273], [4.05, 5.428, 20.621], [0.472, 7.181, 22.501], [1.822, 8.89, 19.863], [8.445, 7.182, 22.3], [7.49, 2.569, 15.437], [8.504, 0.367, 20.233], [3.703, -0.051, 15.65], [0.798, 8.928, 24.317], [6.724, -0.115, 19.569], [4.226, 7.637, 18.396], [8.295, 4.247, 16.08], [2.046, 1.695, 20.353], [10.014, 10.229, 11.303], [9.942, 7.23, 18.57], [10.007, 0.79, 14.538], [9.149, 9.444, 14.21], [0.034, 0.545, 12.607], [0.752, 4.952, 15.914], [7.675, 8.88, 15.911], [0.887, 7.965, 13.977], [3.015, 7.094, 17.11], [10.367, 4.446, 13.539], [1.079, -0.06, 15.184], [6.365, 2.085, 17.012], [6.484, 9.127, 17.278], [7.408, 5.5, 16.964], [3.696, 9.107, 13.644], [10.057, 8.604, 11.808], [7.334, 2.275, 19.852], [4.328, 3.923, 16.879], [3.796, 2.715, 15.855], [5.724, 8.895, 18.855], [8.888, 6.959, 13.262], [1.712, 0.38, 18.003], [2.336, 8.744, 14.836]]}, "run_times": ["melt and quench of 2 cells with the learned potential PET-MAD, 64 runs (169 atoms): 1,965 to 6,290 s each on 4 vCPUs (AMD EPYC, Intel Xeon).", "r²SCAN relaxation, 128 runs (169 atoms): 113 to 1,026 s each on 16 vCPUs (AMD EPYC, Intel Xeon).", "HSE06 single point, 4 runs (169 atoms): 698 to 1,092 s each on 16 vCPUs (AMD EPYC, Intel Xeon)."]}